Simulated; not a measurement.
{"formula": "Ca6IrPt", "space_group": "P-31c", "property": "electric field gradients and quadrupole couplings", "method": {"name": "r²SCAN", "program": "dft", "known_error": "These runs use's own PAW data, which differ from the ground state's."}, "notes": ["The gradients are for atoms at rest. Vzz is the tensor's principal value of largest size. A coupling is the size of eQVzz/h, for the isotope's tabulated quadrupole moment Q (Stone, IAEA, INDC(NDS)-0833, 2021).", "Spin–orbit coupling is left out, which can move the gradients at and beside Ir and Pt. In our tests it moved some heavy elements' by next to nothing, and Bi's in Bi₂Se₃ by over half.", "We haven't compared a gradient at Pt with measurement, so the known error doesn't cover it."], "caution": "Some of these results are doubtful; see the notes after them.", "structure": {"cell": {"a": 6.852, "c": 13.388}, "sites": [["Ca", "12i", 0.0071, 0.3305, 0.1225], ["Ir", "2b", 0, 0, 0], ["Pt", "2c", "1/3", "2/3", 0.25]], "relaxed_in": "r²SCAN", "starting_structure": "a calculated one from the Alexandria database"}, "values": {"sites": {"Ca": {"Vzz_1e21_V_per_m2": -3.76, "asymmetry": 0.23, "isotope": "43Ca", "quadrupole_coupling_size_MHz": 3.71, "highest_NQR_line_MHz": 0.791}, "Ir": {"Vzz_1e21_V_per_m2": 2.48, "asymmetry": 0.0, "Vzz_axis": "along c", "isotope": "191Ir", "quadrupole_coupling_size_MHz": 48.9, "highest_NQR_line_MHz": 24.4}, "Pt": {"Vzz_1e21_V_per_m2": 2.27, "asymmetry": 0.0}}}, "ground_state": {"method": "r²SCAN", "program": "dft", "energy_above_hull_meV_per_atom": 53, "magnetic_order": null}, "notes_on_the_results": {"notes": ["By Löwdin's projections in the DFT code, Ir's d orbitals hold 8.44 electrons, and dxy + dx²−y² − (dxz + dyz)/2 − dz² is 0.00, with z along the axis of Vzz. These counts move charge from anions to cations, so they compare only between sites with like neighbours, and to about 0.03 electron. A positive imbalance makes Vzz more positive, but uneven p orbitals, which aren't counted, often outweigh it.", "The gradient at Pt is what is left of large parts that cancel.", "The gradient at Ir is less sure than the known error says.", "At Ca and Pt, a coarser mesh of k-points may change the gradient by up to a quarter, or by 0.04 × 10²¹ V/m² where it is small."]}, "run_times": {"this_property": ["r²SCAN single point with electric field gradients (16 atoms, 500 k-points): 1.7 min on 4 vCPUs (Intel Xeon).", "r²SCAN single point with electric field gradients on a coarser k-mesh as a check (16 atoms, 256 k-points): 43 s on 4 vCPUs (AMD EPYC).", "r²SCAN single point (16 atoms, 256 k-points): 9 s on 16 vCPUs (AMD EPYC).", "Together these used 12 vCPU-minutes."]}}